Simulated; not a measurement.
{"formula": "Y3VO6", "space_group": "R-3", "property": "a calculation that gave no result", "of": {"calculation": "magnetocrystalline anisotropy", "settings": {"functional": "r2SCAN", "self-consistent": false}}, "method": {"name": "magnetocrystalline anisotropy, for the crystal as relaxed in r²SCAN+U (U = 1 eV on V)", "program": "dft"}, "notes": ["The remaining notes are on the crystal's structure and ground state.", "In our tests on oxides, the gap in r²SCAN with a U missed measured ones by 0.5 eV on average, and was about as often too wide as too narrow.", "r²SCAN+U can choose the wrong magnetic order, or give one to a crystal that really has none."], "caution": "The crystal's structure or ground state is in some doubt; see the notes after the results.", "structure": {"cell": {"a": 9.382, "c": 10.703}, "sites": [["Y", "18f", 0.0426, 0.2679, 0.2019], ["V", "3a", 0, 0, 0], ["V", "3b", 0, 0, 0.5], ["O", "18f", 0.0278, 0.1847, 0.8849], ["O", "18f", 0.028, 0.2038, 0.4027]], "relaxed_in": "r²SCAN+U (U = 1 eV on V)", "starting_structure": "a calculated one from the Alexandria database"}, "ground_state": {"method": "r²SCAN+U", "program": "dft", "energy_above_hull_meV_per_atom": 22, "magnetic_order": "ferromagnetic", "kind_of_order_is_decided_in_this_method": false}, "notes_on_the_results": {"notes": ["The anisotropy is not settled, since the spins' response to spin–orbit coupling comes out unstable in second variation. Self-consistent runs, which don't need that response, weren't made. An unstable response may be the method's fault, or the calculated collinear order may be no minimum.", "The remaining notes are on the crystal's structure and ground state.", "The magnetic order is undecided, since the lowest states are too close to rank with confidence."]}, "run_times": {"this_calculation": ["r²SCAN single point with force-theorem magnetic anisotropy, stopped by an error, 3 runs (20 atoms, 54 k-points, spin-polarised): 30 to 41 s each on 16 vCPUs (AMD EPYC), summing to 1.7 min.", "r²SCAN single point (20 atoms, 54 k-points, spin-polarised): 46 s on 4 vCPUs (AMD EPYC).", "pymatgen, Ewald sums of magnetic dipoles: 1 s on 4 vCPUs (Intel Xeon).", "Together these used 30 vCPU-minutes."]}}